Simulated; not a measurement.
{"formula": "Ba2CuZn3Sn4", "space_group": "P-4m2", "property": "relaxed structure and formation energy", "method": {"name": "r²SCAN", "program": "dft", "known_error": "On alloys and other crystals with few anions or none in our tests, it missed measured formation enthalpies by 0.05 eV per atom and volumes by 1.5% on average. Its competing phases and elements may have used any of our builds. Put on one zero, their energies agreed within 0.13 meV per atom in nine of ten, but about one magnetic run in fifty ended in another state."}, "notes": ["A learned potential took the relaxation's first steps, and DFT finished it. No distortion of lower symmetry was looked for, except any that an order of spins or orbitals brings, so the crystal may be unstable against one.", "The values with spin–orbit coupling rest on a further run, with no atom moved. All the others leave it out.", "The hull is built from a list of measured and predicted phases of these elements, in the same method. Most of those were relaxed by a learned potential and then loosely by DFT, which in a few left the potential's cell as it was.", "In our tests the cohesive energies of 22 transition metals missed by 0.4 eV per atom on average, and a compound carries its elements' errors in proportion.", "The states at the Fermi level are averaged over about 0.1 eV.", "A label such as Zn1 counts that element's sites, in the structure's order.", "The formation energy is relative to bcc Ba, fcc Cu, hcp Zn and grey Sn.", "Our list of phases has no other structure of this formula, so none was compared.", "r²SCAN puts grey tin, the reference for Sn, about 0.1 eV per atom too far below white tin, the metal (against the real difference in Mehl et al., arXiv:2010.07168). So a metal's formation energy can be about 0.1 eV too high for each Sn atom, as our fit to measured intermetallics also finds, with a wide scatter. That changes its energy above the hull only where elemental Sn is a competing phase."], "structure": {"cell": {"a": 4.724, "c": 11.214}, "sites": [["Ba", "2g", 0, 0.5, 0.2393], ["Cu", "1a", 0, 0, 0], ["Zn", "1b", 0.5, 0.5, 0], ["Zn", "2g", 0, 0.5, 0.6392], ["Sn", "1c", 0.5, 0.5, 0.5], ["Sn", "1d", 0, 0, 0.5], ["Sn", "2g", 0, 0.5, 0.879]], "relaxed_in": "r²SCAN", "before_relaxation": {"source": "a calculated one from the Alexandria database", "space_group": "P-4m2", "cell": {"a": 4.783, "c": 11.303}, "sites": [["Ba", "2g", 0, 0.5, 0.2389], ["Cu", "1a", 0, 0, 0], ["Zn", "1b", 0.5, 0.5, 0], ["Zn", "2g", 0, 0.5, 0.6388], ["Sn", "1c", 0.5, 0.5, 0.5], ["Sn", "1d", 0, 0, 0.5], ["Sn", "2g", 0, 0.5, 0.8791]]}}, "values": {"formation_energy_eV_per_atom": -0.43, "energy_above_hull_meV_per_atom": 38, "cohesive_energy_eV_per_atom": 2.97, "band_gap_eV": 0.0, "states_at_fermi_level_per_eV_per_atom": 0.27, "unenhanced_sommerfeld_coefficient_mJ_per_K2_per_mol_of_atoms": 0.63, "density_g_per_cm3": 6.7, "volume_Å3_per_atom": 25.03, "magnetic_order": "none", "formation_energy_with_spin_orbit_eV_per_atom": -0.431, "band_gap_with_spin_orbit_eV": 0.0, "states_at_fermi_level_with_spin_orbit_per_eV_per_atom": 0.27, "dimensions_of_bonding": 3, "is_polar": false, "nearest_neighbours_Å": {"Zn–Sn": 2.69, "Cu–Sn": 2.72, "Ba–Cu": 3.57}, "neighbours": {"Ba": "2 Cu at 3.57 Å, 6 Zn (2 at 3.57 and 4 at 3.61 Å) and 8 Sn (4 at 3.59 and 4 at 3.76 Å) [1 more Sn at 4.04 Å]", "Cu": "4 Sn at 2.72 Å, 4 Zn at 3.34 Å and 4 Ba at 3.57 Å", "Zn1": "4 Sn at 2.72 Å, 4 Cu at 3.34 Å and 4 Ba at 3.57 Å", "Zn2": "5 Sn (1 at 2.69 and 4 at 2.83 Å) and 4 Ba at 3.61 Å", "Sn1 and Sn2": "4 Zn at 2.83 Å, 4 Sn at 3.34 Å and 4 Ba at 3.76 Å [distorted cuboctahedron]", "Sn3": "3 Zn (1 at 2.69 and 2 at 2.72 Å), 2 Cu at 2.72 Å and 4 Ba at 3.59 Å [1 more Ba at 4.04 Å]"}, "lowest_mixture_of_other_formulas": [{"formula": "BaSn2", "space_group": "P-3m1", "share_of_atoms": 0.39, "formation_energy_eV_per_atom": -0.696, "structure_is_from": "the Materials Project"}, {"formula": "BaZn2Sn2", "space_group": "P4/nmm", "share_of_atoms": 0.35, "formation_energy_eV_per_atom": -0.467, "structure_is_from": "the Materials Project"}, {"formula": "Cu5Zn8", "space_group": "I-43m", "share_of_atoms": 0.26, "formation_energy_eV_per_atom": -0.126, "structure_is_from": "the Materials Project"}], "energy_above_that_mixture_meV_per_atom": 38}, "notes_on_the_results": {"notes": ["No lower state came from starting with parallel spins."]}, "run_times": {"relaxation_and_ground_state": ["The learned potential PET-MAD, first guess at the structure, which DFT may not use (10 atoms): 18 s on 4 vCPUs (AMD EPYC).", "r²SCAN single point, 5 runs (10 atoms): from 13 s (128 k-points, light settings) to 22 s (128 k-points, spin-polarised, light settings) on 4 vCPUs (AMD EPYC), summing to 96 s.", "r²SCAN relaxation (10 atoms, 144 k-points, 5 steps): 31 s on 4 vCPUs (AMD EPYC).", "r²SCAN single point with band energies (10 atoms, 196 k-points, bands at 101 k-points): 15 s on 16 vCPUs (AMD EPYC).", "r²SCAN single point with density of states (10 atoms, 72 k-points, 576-point k-mesh for the density of states): 36 s on 4 vCPUs (AMD EPYC).", "r²SCAN+SOC single point with density of states (10 atoms, 72 k-points, 576-point k-mesh for the density of states): 34 s on 16 vCPUs (AMD EPYC).", "Together these used 25 vCPU-minutes."]}}